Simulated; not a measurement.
{"formula": "CoPS3", "space_group": "C2/m", "property": "relaxed structure and ground state", "method": {"name": "revPBE+D3", "program": "dft", "in_general": "The crystal is relaxed with density functional theory in a plane-wave PAW code, using revPBE+D3, with spin. That is revPBE, a GGA functional, with the D3(BJ) correction for dispersion forces. DFT starts from a learned potential's guess (PET-MAD or PET-OMat) where that lies near the starting structure, and from the starting structure too where the guess goes far. A few collinear magnetic orders are tried wherever a moment survives, and the relaxation keeps the starting symmetry unless such an order lowers it. All this is at 0 K, for perfectly ordered crystals, without zero-point energy, spin–orbit coupling or a Hubbard U.", "caveats": ["The ground state's runs didn't search the filling of the open d or f shell, so a state of lower energy, perhaps with a gap, may have been missed."]}, "values": {"volume_Å3_per_atom": 16.14, "density_g_per_cm3": 3.83, "formation_energy_eV_per_atom": -0.315, "band_gap_eV": 0.0, "magnetic_order": "antiferromagnetic", "net_spin_moment_μB_per_formula_unit": 0.0, "largest_atomic_spin_moment_μB": 0.73}, "structure": {"cell": {"a": 5.695, "b": 9.85, "c": 6.063, "beta": 108.32}, "sites": [["Co", "4g", 0, 0.1676, 0], ["P", "4i", 0.4351, 0, 0.8109], ["S", "4i", 0.2234, 0, 0.245], ["S", "8j", 0.2373, 0.18, 0.7551]], "relaxed_in": "revPBE+D3", "starting_structure": "a calculated one from the Materials Project", "before_relaxation": {"space_group": "C2/m", "cell": {"a": 5.77, "b": 9.993, "c": 6.86, "beta": 106.34}, "sites": [["Co", "4g", 0, 0.1667, 0], ["P", "4i", 0.4443, 0, 0.8357], ["S", "4i", 0.2189, 0, 0.2182], ["S", "8j", 0.25, 0.1773, 0.7826]]}}, "notes_on_the_results": {"notes": ["Relaxed CoPS₃: space group C2/m, 10 atoms in the primitive cell, 16.14 Å³ per atom, 3.83 g/cm³", "Neighbours: Co has 6 S (4 at 2.30 and 2 at 2.32 Å) [CoS₆ octahedron, angles 86 to 99°]. P has 3 S (2 at 2.07 and 1 at 2.08 Å) and 1 P at 2.18 Å. S1 has 1 P at 2.08 Å and 2 Co at 2.32 Å. S2 has 1 P at 2.07 Å and 2 Co at 2.30 Å. The shortest Co–Co distance is 3.28 Å.", "The strongest bonds, judged by their lengths, form layers, and the shortest contact between those is P–S at 3.26 Å.", "Formation energy: −0.315 eV per atom, from ferromagnetic hcp Co (space group P6_3/mmc), black P (space group Cmce; measured enthalpies usually start from red P or else from white P, which lies higher) and orthorhombic S₈ (space group Fddd).", "Magnetism: antiferromagnetic, with no net moment. Spins are opposed in all of the Co–Co pairs at 3.28 Å and in none at 3.30 Å. The moments within atomic spheres, whose radii are about 0.4 of each atom's shortest bond and so grow with it, are Co ±0.73 μB.", "This is the lowest state found from 24 collinear starts. On the structure relaxed from parallel spins, rougher runs with fewer k-points give the states these energies in meV per Co, by the share of Co–Co pairs that are opposed: this order (2/3 at 3.28 Å, half at 6.05 Å and all at 6.88 Å), −7.6; 2/3 at 3.28 Å, 1/4 at 6.05 Å and all at 6.88 Å, −7.2; 2/3 at 3.28 Å, 3/4 at 6.05 Å and none at 6.88 Å, −4.6; 2/3 at 3.28 Å, half at 6.05 Å and none at 6.88 Å, −2.9; parallel, 0; all at 3.28 Å, half at 6.05 Å and half at 6.88 Å (0.5 μB on Co), +32. With each relaxed and with the full k-points, this state lies 7.3 meV per Co below parallel spins. The list leaves out further states, from +9.3 up.", "Band gap (revPBE+D3): none, as the valence and conduction bands overlap, by at least 0.30 eV. The density of states at the Fermi level, averaged over about 0.1 eV, is 0.25 per eV per atom."]}, "run_times": {"this_calculation": ["The learned potential PET-OMat, first guess at the structure, which DFT may not use (10 atoms): 9 s on 4 vCPUs (AMD EPYC).", "revPBE+D3 single point, 13 runs (10 atoms): from 12 s (48 k-points, spin-polarised) to 33 s (6×6×6 k-mesh, spin-polarised, light settings) on 4 vCPUs (Intel Xeon), summing to 4.7 min.", "revPBE+D3 single point, 17 runs (spin-polarised, light settings): from 5 s to 15 s (both of those: 20 atoms, 108 k-points) on 16 vCPUs, summing to 2.7 min.", "revPBE+D3 relaxation, 9 runs: from 12 s (10 atoms, 240 k-points, 8 steps) to 4.9 min (20 atoms, 126 k-points, spin-polarised, 10 steps) on 16 vCPUs, summing to 9.0 min.", "revPBE+D3 single point with band energies, 3 runs (20 atoms, 320 k-points, spin-polarised): from 23 s (bands at 47 k-points) to 50 s (bands at 223 k-points) on 16 vCPUs, summing to 1.8 min.", "s-dftd3, D3 dispersion energies at several volumes (10 atoms): 1 s on 4 vCPUs (AMD EPYC).", "Together these used 3.9 vCPU-hours."]}}